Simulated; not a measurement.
{"formula": "Mg6PdAg5", "space_group": "P2/m", "property": "optical response and colour of a metal", "method": {"name": "r²SCAN", "program": "dft", "known_error": "In our tests on 21 metals, its reflectance near 633 nm missed the measured one by 4 percentage points in the median, but by 19 to 28 in copper, TiN and AuAl₂, and in an earlier test by 38 in VN."}, "notes": ["The spectrum is that of independent particles, without local fields or spin–orbit coupling. The free electrons' damping isn't calculated, but taken as 0.1 eV. The transitions between bands are smeared by 0.1 eV, and their lifetimes, which would smooth peaks and dips, are left out.", "A reflectance is a flat surface's at normal incidence, and the colour is that of its mirror reflection in daylight. They and ε are means over polarisations. The film is free-standing and has that mean ε, and the sunlight is AM1.5G. The sphere is far smaller than the wavelength, and a value for a range is a mean over photon energy. The dip is the lowest clear local minimum from 390 to 750 nm, and its place is only rough.", "r²SCAN puts the filled d bands of Ag too high, so any transitions from them begin too low, in a true metal by some tenths of an eV.", "The lowest plasmon is taken as the first energy at which ε₁ rises through zero with an ε₂ under 2, or under 5 if that zero is sharp. The strongest peak of energy loss can lie far higher. Over 8 eV ε₁ often grazes zero, so the plasmon can be many eV wide, and another zero could have counted. Its energy hasn't been tested against measurement."], "structure": {"cell": {"a": 4.614, "b": 6.61, "c": 7.301, "beta": 108.2}, "sites": [["Mg", "2i", 0, 0.241, 0], ["Mg", "4o", 0.3381, 0.2454, 0.6755], ["Pd", "1d", 0.5, 0, 0], ["Ag", "1e", 0.5, 0.5, 0], ["Ag", "2m", 0.1682, 0, 0.3371], ["Ag", "2n", 0.1684, 0.5, 0.3377]], "relaxed_in": "r²SCAN", "starting_structure": "a calculated one from the Alexandria database"}, "values": {"unscreened_plasma_energy_of_free_electrons_eV": 8.01, "least_unscreened_plasma_energy_over_polarisations_eV": 7.89, "polarisation_of_plasmon_and_onset": "none, as they are those of the mean ε", "lowest_plasmon_eV": 8.09, "interband_onset_eV": null, "reflectance_percent": {"450 nm": 77, "550 nm": 66, "633 nm": 69, "650 nm": 71}, "permittivity_at_633_nm": {"ε1": -11, "ε2": 11}, "dip_in_reflectance": {"wavelength_nm": 570, "reflectance_percent": 64}, "interband_ε2": {"0.5 eV": 29, "0.75 eV": 23, "1 eV": 7.6, "1.25 eV": 4.5, "1.5 eV": 5.0, "2 eV": 10, "3 eV": 4.6, "5 eV": 2.8}, "plasmonic_quality_−ε1/ε2_at_633_nm": 1.0, "colour_CIELAB": {"L*": 86, "a*": 1, "b*": -7, "C*": 7}, "sunlight_absorbed_by_an_opaque_piece_percent": 18, "daylight_through_a_10_nm_film_percent": 28, "width_of_hyperbolic_range_eV": 0.0, "absorption_of_a_small_sphere_in_water_um2_per_um3": {"400 to 700 nm": 17, "700 to 1350 nm": 2.0}, "mean_interband_ε2_from_800_to_2500_nm": 12}, "ground_state": {"method": "r²SCAN", "program": "dft", "energy_above_hull_meV_per_atom": 1, "magnetic_order": "none"}, "notes_on_the_results": {"notes": ["The free electrons' plasma energy is 8.01 eV (8.2 along a, 7.9 perpendicular to the ab plane and 7.9 along b). With the transitions between bands, the lowest plasmon lies at 8.09 eV, where the mean ε₁ rises through zero and ε₂, with the free electrons' part, is 1.4.", "Up to 8 eV, the mean ε₂ of the transitions between bands has local peaks of 14 at 2.3 eV and 3.7 at 4.4 eV. It is already over 1 at 0.3 eV, the lowest energy that is looked at, so no onset is given. A clear window, in which it stays under 1 just above the plasmon, is looked for only where the plasmon lies under 5 eV.", "Between 0.5 and 5 eV, a small sphere of it in water absorbs with its most prominent peak at 3.92 eV, where its cross-section for each volume is 149 μm² per μm³ and ε is −3.5 + 2.8i. The sphere's plasmon needs ε₁ near −3.5 and a small ε₂.", "The remaining notes are on the crystal's structure and ground state.", "The crystal's structure is within 0.1 Å of space group Cmmm."]}, "run_times": {"this_property": ["r²SCAN single point with independent-particle optics (12 atoms, 300 k-points, 75-point k-mesh for the optics, 157 bands, k·p interpolation between the k-points): 47 s on 16 vCPUs (AMD EPYC)."]}}